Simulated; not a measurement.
{"step": "CH2NH2* → CHNH2* + H*", "face": "γ-TiAl(110)", "about": "Part of a network of reactions for the thermal atomic layer deposition of TiAl on itself. The slab was cut from the crystal at rev-vdW-DF2's lattice (a = 2.808, c = 4.064 Å), and is 8.4 Å thick, with its lowest 57% of atoms held and Al outermost. Its indices are those of the usual four-atom cell, whose a is √2 times that one. In rev-vdW-DF2 it had the lowest surface energy, by only 1 to 3%, of 8 endings of 5 low-index faces that aren't polar, each in its smallest cell, at chemical potentials midway between those of the film's equilibria with its two neighbouring solids. In rev-vdW-DF2's tests of this slab with Cl, CO and an adatom, a finer k-mesh than the energies' moved an energy of adsorption by up to 0.02 eV (1.3%), a wider cell (where the site was the same) by 0.02 eV (1.4%), and more held layers by 0.09 eV (6.0%), where the percentages are of those energies' mean size. The film is taken to be this form of the crystal, though it may grow in another, or be amorphous. The clean slab has no moment in rev-vdW-DF2, but r²SCAN+rVV10 has a magnetic state that is 5 meV an atom lower, which isn't used.", "method": "Plane-wave PAW DFT in our DFT code. rev-vdW-DF2 made the structures and vibrations, from starts that learned potentials proposed, and r²SCAN+rVV10, optB88-vdW and RPBE are single points on those structures. optB88-vdW is close kin to rev-vdW-DF2, so their agreement shows little, and RPBE has no dispersion, so it binds large fragments too weakly. A star marks what is adsorbed. Each fragment is alone in its cell on a clean face, where a film that grows is crowded and rough. Energies are electronic, with no zero-point energy unless they say so. The slab is Al48Ti36, with its lowest 48 atoms held, in a cell of 1.37 nm² by 25 Å, with a dipole correction. Its k-mesh is 2×2 shifted for structures and 3×3 for energies, which are extrapolated from a Gaussian smearing of 0.2 eV. Each energy had a search for lower electronic states. rev-vdW-DF2's also tested for a magnet, and the other methods have spin only where it found one. Wavenumbers are with the slab held still, so by the reduced mass the stretch of a bond to one of its atoms is too low, by up to about half where that atom is much the lighter. Reactants and products are each at their lowest found, and apart, from runs that aren't among those timed here. Atoms count as bonded within 1.22 times the sum of their covalent radii plus 0.1 Å, and hollows of different stacking aren't told apart.", "search": "The learned potential PET-MAD began 18 scans and 40 guesses with the bonds half made, and refined the lowest, which it also tried at 24 other places. Another learned potential climbed from 32 copies of the lowest tops. DFT tried 2 of the lowest paths, and a lower one may exist. Moves between sites and conformers are taken to be faster than the step. One calculator jumped between all these structures, which is the likely cause of any warning on its trajectory's energy.", "known_errors": ["Against 15 barriers of small molecules on Ru, Rh, Ir and NiAl, derived from measurements (three are those of functionals that match molecular beams, one of them RPBE), the mean absolute error was 0.41 eV (46% of the mean size) in rev-vdW-DF2, 0.50 (55%) in r²SCAN+rVV10, 0.35 (39%) in optB88-vdW and 0.16 (18%) in RPBE. On average rev-vdW-DF2 put the 7 from the gas 0.56 eV (77%) too low, the 5 splittings on the surface 0.29 eV (31%) too low and the 3 recombinations 0.28 eV (22%) too high. In rev-vdW-DF2, 29 differences between them of over 0.2 eV (0.87 on average) were 58% off, and 86% had the right sign. So rev-vdW-DF2 missed our pass mark (0.2 eV and 25%, with differences under 50% off and 85% right in sign). RPBE met it. Trends between faces are barely tested. No measured case had a halogen, a precursor or a large ligand, or was on Mo or a silicide.", "A random 162 steps were searched again on PET-MAD alone, about three times as hard and from another seed. In rev-vdW-DF2 its top was over 0.1 eV lower (about 14% of a typical barrier) in 24, and that much higher in 11. Only 10 of the lower ones were converged saddles that lead to the products, and those were at most 0.5 eV lower.", "As a test of the program alone, VASP made r²SCAN+rVV10 single points on the same structures for 1099 steps of smaller fragments without spin. Its barriers differed from our DFT code's by a mean 0.004 eV (0.6% of their mean size), and by at most 0.03."], "outcome": "The top is a saddle that was converged on DFT's forces, with a negative curvature along its mode. DFT relaxations from its two sides gave the structures before and after it. Those could stop at 0.05 eV/Å, so either may be a shelf and no true minimum.", "top_above_the_reactants_eV": {"rev-vdW-DF2": 0.93, "r²SCAN+rVV10": 0.97, "optB88-vdW": 1.0, "RPBE": 1.22, "range": "0.29 eV, 28% of their mean size (0.07 eV without RPBE)"}, "reaction_energy_eV": {"rev-vdW-DF2": -0.16, "r²SCAN+rVV10": -0.18, "optB88-vdW": -0.06, "RPBE": 0.25, "range": "0.43 eV, 265% of their mean size (0.12 eV without RPBE)", "signs": "differ, but only by RPBE's"}, "rates": {"about": "By transition-state theory, at kT/h over the highest in free energy of the top and the two sides, with no tunnelling, diffusion or count of equivalent paths. Where two fragments meet, a constant is per site, and is to be multiplied by both coverages. The adsorbate's atoms vibrate harmonically on a rigid slab, with imaginary modes and those under 50 cm⁻¹ raised to that, which understates the entropy of what is loosely bound.", "°C": [200, 300, 400], "forward": {"rev-vdW-DF2_zero_point_change_to_the_top_eV": -0.18, "rev-vdW-DF2_prefactor_over_the_top_at_300_°C_per_s": "3.6e+12", "log10_rate_constant_per_s": {"rev-vdW-DF2": [4.5, 6.0, 7.0], "r²SCAN+rVV10": [4.1, 5.6, 6.7], "optB88-vdW": [3.8, 5.4, 6.5], "RPBE": [1.5, 3.5, 4.9], "range": [3.0, 2.5, 2.1], "range_without_RPBE": [0.7, 0.6, 0.5]}}, "backward": {"rev-vdW-DF2_zero_point_change_to_the_top_eV": -0.01, "rev-vdW-DF2_prefactor_over_the_top_at_300_°C_per_s": "1.3e+13", "log10_rate_constant_per_s": {"rev-vdW-DF2": [1.6, 3.6, 5.1], "r²SCAN+rVV10": [0.8, 3.0, 4.6], "optB88-vdW": [1.8, 3.8, 5.3], "RPBE": [2.9, 4.7, 6.0], "range": [2.1, 1.7, 1.4], "range_without_RPBE": [1.0, 0.8, 0.7]}}}, "in_rev-vdW-DF2": {"apart": {"CH2NH2*": "C to 1 Al; N to 1 Al", "CHNH2*": "C to 2 Al and 2 Ti; H to 1 Ti; N to 1 Al", "H*": "H to 1 Al and 2 Ti"}, "along_the_path": {"before": {"eV_against_the_top_on_the_structures_mesh": -0.95, "parting_C1–H2_Å": 1.1, "bonded": "C to 1 Al; N to 1 Al"}, "top": {"eV_against_the_top_on_the_structures_mesh": 0.0, "parting_C1–H2_Å": 1.62, "bonded": "C to 1 Al and 1 Ti; H to 1 Ti; N to 1 Al"}, "after": {"eV_against_the_top_on_the_structures_mesh": -0.69, "parting_C1–H2_Å": 2.48, "bonded": "C to 2 Al and 1 Ti; H to 1 Al and 2 Ti; N to 1 Al"}}, "at_the_top": {"bonds_to_the_slab_Å": {"C1–Al(s)": [2.02], "C1–Ti(s)": [2.39], "H2–Ti(s)": [1.84], "N4–Al(s)": [1.98]}, "own_bonds_Å": {"C1–H3": 1.1, "C1–N4": 1.51, "N4–H5": 1.03, "N4–H6": 1.03}, "bader_charge_e": -1.61, "bader_charges_e": {"C1": -0.69, "H2": -0.45, "H3": 0.01, "N4": -1.22, "H5": 0.37, "H6": 0.35}, "work_function_eV": {"clean": 4.29, "with_it": 3.78}, "d_band_centre_of_the_bonded_atoms_when_clean_eV": 1.13, "largest_move_of_a_slab_atom_Å": 0.28, "wavenumbers_cm-1": "1074i 146 220 277 398 487 591 645 811 855 988 1088 1212 1525 1543 2971 3237 3374", "structure_Å": "C1 0.00 0.00 1.09; H2 -1.10 -1.04 0.52; H3 -0.64 0.53 1.81; N4 0.70 -1.17 1.75; H5 1.37 -0.87 2.47; H6 0.03 -1.82 2.19; Ti(s) -0.82 -0.27 -1.13; Al(s) 1.28 1.19 0.08; Al(s) 1.42 -1.85 0.04"}}, "run_times": ["a search for a fragment's poses with the learned potential PET-MAD (90 atoms): 555 s on 16 vCPUs (Intel Xeon).", "a search for a step's saddles with the learned potential PET-MAD (90 atoms): 952 s on 16 vCPUs (Intel Xeon).", "rev-vdW-DF2 search for a saddle and its ends in our DFT code, with the learned potential PET-MAD choosing the steps (90 atoms): 1,246 s on 16 vCPUs (Intel Xeon).", "rev-vdW-DF2 relaxation of a slab in our DFT code (84 atoms): 24 s on 16 vCPUs (AMD EPYC).", "rev-vdW-DF2 single point on a slab in our DFT code, with a search for lower electronic states, 3 runs (84 to 90 atoms): 22 to 278 s each on 16 vCPUs (AMD EPYC).", "r²SCAN+rVV10 single point on a slab in our DFT code, with a search for lower electronic states, 2 runs (84 to 90 atoms): 85 to 280 s each on 16 vCPUs (AMD EPYC, Intel Xeon).", "optB88-vdW single point on a slab in our DFT code, with a search for lower electronic states, 2 runs (84 to 90 atoms): 35 to 109 s each on 16 vCPUs (AMD EPYC, Intel Xeon).", "RPBE single point on a slab in our DFT code, with a search for lower electronic states, 2 runs (84 to 90 atoms): 26 to 38 s each on 16 vCPUs (AMD EPYC).", "searches for saddles and their ends with a learned potential, and not DFT (90 atoms): 24 s on one shared H100.", "rev-vdW-DF2 force constants of an adsorbate by finite differences in our DFT code (90 atoms): 1,362 s on 16 vCPUs (Intel Xeon)."]}